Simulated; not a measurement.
{"formula": "LaNiGaN", "space_group": "P4/nmm", "property": "relaxed structure and formation energy", "method": {"name": "r²SCAN", "program": "dft", "known_error": "On compounds other than oxides and halides in our tests, it missed measured formation enthalpies by 0.06 eV per atom and volumes by 1.6% on average. Its competing phases and elements may have used any of our builds. Put on one zero, their energies agreed within 0.13 meV per atom in nine of ten, but about one magnetic run in fifty ended in another state."}, "notes": ["The hull is built from a list of measured and predicted phases of these elements, in the same method. Most of those were relaxed by a learned potential and then loosely by DFT, which in a few left the potential's cell as it was.", "In our tests the cohesive energies of 22 transition metals missed by 0.4 eV per atom on average, and a compound carries its elements' errors in proportion.", "The states at the Fermi level are averaged over about 0.1 eV.", "Our list of phases has no other structure of this formula, so none was compared."], "caution": "Some of these results are doubtful; see the notes after them.", "structure": {"origin_choice": 2, "cell": {"a": 3.787, "c": 8.998}, "sites": [["La", "2c", 0.25, 0.25, 0.3536], ["Ni", "2a", 0.75, 0.25, 0], ["Ga", "2c", 0.25, 0.25, 0.8434], ["N", "2c", 0.25, 0.25, 0.6237]], "relaxed_in": "r²SCAN", "before_relaxation": {"source": "a guess, made by putting other elements into a known structure and scaling its cell", "space_group": "P4/nmm", "origin_choice": 2, "cell": {"a": 4.083, "c": 7.892}, "sites": [["La", "2c", 0.25, 0.25, 0.3218], ["Ni", "2a", 0.75, 0.25, 0], ["Ga", "2c", 0.25, 0.25, 0.8657], ["N", "2c", 0.25, 0.25, 0.668]]}}, "values": {"formation_energy_eV_per_atom": -0.917, "energy_above_hull_meV_per_atom": 50, "cohesive_energy_eV_per_atom": 4.97, "band_gap_eV": 0.0, "states_at_fermi_level_per_eV_per_atom": 0.34, "unenhanced_sommerfeld_coefficient_mJ_per_K2_per_mol_of_atoms": 0.8, "density_g_per_cm3": 7.24, "volume_Å3_per_atom": 16.13, "magnetic_order": "none", "dimensions_of_bonding": 3, "is_polar": false, "nearest_neighbours_Å": {"Ga–N": 1.98, "Ni–Ga": 2.36, "La–N": 2.43}, "neighbours": {"La": "5 N (1 at 2.43 and 4 at 2.69 Å), 4 Ga at 3.21 Å, 4 Ni at 3.70 Å and 8 La (4 at 3.76 and 4 at 3.79 Å)", "Ni": "4 Ga at 2.36 Å and 4 Ni at 2.68 Å", "Ga": "1 N at 1.98 Å, 4 Ni at 2.36 Å and 4 La at 3.21 Å", "N": "1 Ga at 1.98 Å and 5 La (1 at 2.43 and 4 at 2.69 Å) [NGaLa₅ octahedron, uneven bonds, angles 86 to 94°]"}, "shortest_distances_of_other_pairs_Å": {"Ga–Ga": 3.79}, "lowest_mixture_of_other_formulas": [{"formula": "NiGa", "space_group": "P6/mmm", "share_of_atoms": 0.5, "formation_energy_eV_per_atom": -0.402, "structure_is_by_analogy": true}, {"formula": "LaN", "space_group": "I4mm", "share_of_atoms": 0.5, "formation_energy_eV_per_atom": -1.531, "structure_is_from": "our own calculations"}], "energy_above_that_mixture_meV_per_atom": 50}, "notes_on_the_results": {"notes": ["DFT reaches this structure both by itself and after a learned potential has taken the relaxation's first steps. No distortion of lower symmetry was looked for, except any that an order of spins or orbitals brings, so the crystal may be unstable against one.", "The crystal's relaxation moved far from the starting structure.", "Through its 5 N, La shares edges with 8 La, and corners with 4 La (La–N–La 171°). That count leaves out Ni and Ga.", "The formation energy is relative to double hcp La, ferromagnetic fcc Ni, α-Ga and N₂ molecules.", "The NiGa in the mixture lies 41 meV per atom below a measured form, which is in space group Pm-3m (COD 1523760).", "The LaN in the mixture lies 12 meV per atom below a measured form, which is in space group Fm-3m (COD 1537959).", "No lower state came from starting with parallel or opposed spins."]}, "run_times": {"relaxation_and_ground_state": ["The learned potential PET-OMat, first guess at the structure, which DFT may not use (8 atoms): 9 s on 4 vCPUs (AMD EPYC).", "r²SCAN single point, 9 runs: from 6 s (8 atoms, 256 k-points, light settings) to 15 s (16 atoms, 128 k-points, spin-polarised, light settings) on 4 vCPUs (AMD EPYC), summing to 1.7 min.", "r²SCAN single point, 2 runs (16 atoms, 128 k-points, spin-polarised, light settings): 11 to 12 s each on 16 vCPUs (AMD EPYC).", "r²SCAN relaxation, 3 runs (8 atoms): from 9 s (100 k-points, 3 steps) to 18 s (128 k-points, 7 steps) on 4 vCPUs (AMD EPYC), summing to 43 s.", "r²SCAN relaxation (8 atoms, 648 k-points, 4 steps): 10 s on 16 vCPUs (AMD EPYC).", "r²SCAN single point with band energies (8 atoms, 384 k-points, bands at 164 k-points): 19 s on 4 vCPUs (AMD EPYC).", "Together these used 20 vCPU-minutes."]}}